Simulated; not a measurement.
{"formula": "CdZnSe2", "space_group": "I-42d", "property": "lattice thermal conductivity", "of": {"temperature_K": 300}, "method": {"name": "the phonons' Boltzmann equation with three-phonon, four-phonon and isotope scattering, and wave-like tunnelling between branches, on forces from r²SCAN+rVV10", "program": "The DFT code, phono3py 4.13 and FourPhonon 1.3, with our own scripts for the force constants", "known_error": "In our test of r²SCAN near 300 K on 44 crystals that are bonded in three dimensions, it lay typically 13% above single crystals' measured values and 50% above polycrystals', and one in ten was off by a factor of 2."}, "notes": ["Cd and Zn are ordered here on sites with like surroundings, over which a real sample may mix them at random. The conductivity is the ordered model's. Scattering by disorder is left out, so the disordered alloy's may be several times lower, above all where it mixes unlike masses.", "The conductivity is a mean over directions, for the perfect lattice as it is at 0 K, whether or not that survives to this temperature.", "The force constants were fitted to the forces in 140 randomly displaced supercells, with Born charges found by perturbation theory with r²SCAN.", "The strongest bonds set the cubic forces' share, which says little of a loosely held atom.", "The carriers' medians are weighted by the heat that each mode carries, and that of the free path needn't be the product of the other two. These medians follow whichever modes still carry the heat, so more scattering can raise them.", "Branches are counted from the lowest at each wavevector.", "The phonons' mesh has 1,210 wavevectors, and a listed mode's share of the heat is that of all its equivalent wavevectors together. The modes nearest Γ also stand for the longer waves that the mesh misses, so their shares, and those of the lowest frequencies, depend on the mesh. The four-phonon rates are sampled at random, so the lifetime and share of a mode that is scattered mostly that way can be far off.", "Tunnelling between branches is in the conductivity, and is left out of the shares of the heat and of the medians. Tunnelling isn't calculated again for any figure in grains, with one isotope or without four-phonon scattering.", "The grains' walls are taken to scatter every phonon.", "Wavevectors q are in the reciprocal axes of the conventional cell.", "The remaining notes are on the crystal's structure and ground state.", "The gap in r²SCAN+rVV10 is typically 20 to 30% too narrow, by our tests."], "structure": {"cell": {"a": 5.895, "c": 11.604}, "sites": [["Cd", "4a", 0, 0, 0], ["Zn", "4b", 0, 0, 0.5], ["Se", "8d", 0.278, 0.25, 0.125]], "relaxed_in": "r²SCAN+rVV10", "starting_structure": "a calculated one from the Alexandria database"}, "values": {"conductivity_W_per_m_K": 5.6, "conductivity_by_axis_W_per_m_K": {"a": 5.8, "b": 5.8, "c": 5.3}, "isotopically_pure_conductivity_W_per_m_K": 5.7, "conductivity_in_100_nm_grains_W_per_m_K": 2.6, "lattice_thermal_diffusivity_mm2_per_s": 3.6, "isochoric_heat_capacity_MJ_per_m3_K": 1.57, "heat_carriers": {"median_free_path_nm": 140, "median_speed_km_per_s": 2.0, "median_lifetime_ps": 72, "percent_of_heat_capacity_that_carries_half_the_heat": 0.58}, "frequency_below_which_heat_is_carried_cm-1": {"50%": 29, "90%": 82}, "percent_of_heat_by_frequency_cm-1": {"0 to 20": 29, "20 to 40": 44, "40 to 60": 11, "60 to 80": 6, "80 to 100": 4, "100 to 120": 3, "over 120": 3}, "percent_of_heat_by_branch": {"1": 28, "2": 27, "3": 24, "4": 2, "5": 3, "6": 2, "7 to 24": 15}, "modes_that_carry_the_most_heat": [{"branch": 3, "at": "q = (1/11, 0, 0)", "equivalent_wavevectors": 4, "frequency_cm-1": 19, "speed_km_per_s": 3.8, "lifetime_ps": 220, "percent_of_heat": 6.9}, {"branch": 3, "at": "q = (1/11, 0, 1/5)", "equivalent_wavevectors": 8, "frequency_cm-1": 31, "speed_km_per_s": 3.8, "lifetime_ps": 85, "percent_of_heat": 5.0}, {"branch": 1, "at": "q = (1/11, 0, 0)", "equivalent_wavevectors": 4, "frequency_cm-1": 10, "speed_km_per_s": 2.0, "lifetime_ps": 420, "percent_of_heat": 3.6}, {"branch": 2, "at": "q = (1/11, 0, 0)", "equivalent_wavevectors": 4, "frequency_cm-1": 11, "speed_km_per_s": 2.1, "lifetime_ps": 360, "percent_of_heat": 3.5}, {"branch": 3, "at": "q = (1/11, 1/11, 0)", "equivalent_wavevectors": 4, "frequency_cm-1": 29, "speed_km_per_s": 3.9, "lifetime_ps": 110, "percent_of_heat": 3.2}, {"branch": 2, "at": "q = (1/11, 0, 1/5)", "equivalent_wavevectors": 8, "frequency_cm-1": 19, "speed_km_per_s": 2.3, "lifetime_ps": 120, "percent_of_heat": 2.6}, {"branch": 3, "at": "q = (0, 0, 1/5)", "equivalent_wavevectors": 2, "frequency_cm-1": 21, "speed_km_per_s": 3.6, "lifetime_ps": 140, "percent_of_heat": 2.3}, {"branch": 1, "at": "q = (2/11, 1/11, 1/5)", "equivalent_wavevectors": 16, "frequency_cm-1": 22, "speed_km_per_s": 1.9, "lifetime_ps": 93, "percent_of_heat": 2.0}], "heat_capacity_weighted_anharmonic_linewidth_percent_of_frequency": 1.9, "cubic_forces_at_classical_thermal_displacements_percent_of_harmonic": 22, "four_phonon_percent_of_heat_carrying_phonons_scattering": 18, "tunnelling_percent_of_conductivity": 2}, "ground_state": {"method": "r²SCAN+rVV10", "program": "dft", "energy_above_hull_meV_per_atom": 4, "magnetic_order": "none"}, "notes_on_the_results": {"notes": ["The conductivity would be 24% higher without four-phonon scattering, and unchanged in the relaxation-time approximation.", "Our own correction for the longest sound waves, which phono3py's mesh samples poorly, gives 15% of the conductivity.", "A separate calculation of its harmonic spectrum, by frozen waves, found no imaginary mode at its own wavevectors."]}, "run_times": {"this_property": ["Drawing of randomly displaced supercells: 1 s on 4 vCPUs (Intel Xeon).", "r²SCAN+rVV10 single point, 116 runs: from 8 s (40 atoms, 6 k-points) to 23 s (40 atoms, 12 k-points) on 16 vCPUs (AMD EPYC), summing to 27 min.", "r²SCAN+rVV10 single point, 28 runs (24 atoms): from 16 s (9 k-points) to 29 s (12 k-points) on 4 vCPUs (AMD EPYC), summing to 11 min.", "r²SCAN DFPT permittivity and Born charges with their ground state (8 atoms, 147 k-points, 147-point k-mesh for the density and further k-points of its own for the field's response): 32 s on 16 vCPUs (AMD EPYC).", "phono3py and FourPhonon, phonon Boltzmann transport with three-phonon scattering and randomly sampled four-phonon processes, after a fit of force constants to given forces (8 atoms, 1,210 three-phonon q-points): 2.5 min on 16 vCPUs (Intel Xeon).", "Together these used 8.9 vCPU-hours."]}}